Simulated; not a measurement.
{"formula": "YAg3F6", "space_group": "R-3c", "property": "dielectric response", "method": {"name": "r²SCAN perturbation theory, at 0 K", "program": "dft"}, "notes": ["The indices and the reflectance, at normal incidence, hold well below the gap and above the vibrations, and the polarisability is by Clausius and Mossotti's relation. A single permittivity is a mean over directions, and the single index and the reflectance follow from the mean electronic permittivity. The principal indices are listed lowest first, and the birefringence is their spread.", "Tensors have x along a and y in the plane of a and b, and a Born tensor is that of the atom at its site's listed position, with a row for each direction of the field.", "The listed frequencies are harmonic, at Γ and transverse, with each degenerate set given once, and a negative one is imaginary. Stability away from Γ wasn't calculated.", "The remaining notes are on the crystal's structure and ground state.", "r²SCAN puts Cu's and Ag's filled d levels too high, so such a compound's gap is typically 1 to 2 eV too narrow, and can close."], "caution": "Some of these results are doubtful; see the notes after them.", "structure": {"cell": {"a": 10.989, "c": 9.246}, "sites": [["Ag", "18e", 0.3159, 0, 0.25], ["Y", "6b", 0, 0, 0], ["F", "36f", 0.1039, 0.1968, 0.381]], "relaxed_in": "r²SCAN", "starting_structure": "a calculated one from the Alexandria database"}, "values": {"static_permittivity": null, "electronic_permittivity": 2.85, "ionic_permittivity": null, "refractive_index": 1.69, "principal_refractive_indices": [1.673, 1.673, 1.718], "birefringence": 0.044, "reflectance_below_the_gap": 0.066, "electronic_polarisability_Å3_per_formula_unit": 14.7, "static_permittivity_tensor": null, "electronic_permittivity_tensor": [[2.8, 0, 0], [0, 2.8, 0], [0, 0, 2.95]], "born_charges_e": [{"site": "Ag", "mean": 1.26, "tensor": [[1.19, 0, 0], [0, 1.64, -0.22], [0, -0.22, 0.96]]}, {"site": "Y", "mean": 3.82, "tensor": [[4.13, -0.05, 0], [0.05, 4.13, 0], [0, 0, 3.19]]}, {"site": "F", "mean": -1.27, "tensor": [[-1.2, -0.12, -0.08], [-0.07, -1.59, 0.39], [-0.11, 0.35, -1.01]]}], "infrared_active_frequencies_cm-1": [-34, 23, 45, 45, 72, 100, 119, 149, 166, 273, 277, 286, 348, 366, 371], "permittivity_that_each_adds": null, "other_optical_frequencies_cm-1": [16, 31, 35, 51, 54, 59, 69, 90, 91, 118, 147, 158, 194, 222, 224, 237, 241, 309, 345, 409, 417, 489, 489], "highest_polar_longitudinal_frequency_cm-1": 465}, "ground_state": {"method": "r²SCAN", "program": "dft", "energy_above_hull_meV_per_atom": 113, "magnetic_order": "none"}, "notes_on_the_results": {"notes": ["The static permittivity is too unsure to count as a result. A vibration at Γ is imaginary, at 34i cm⁻¹, so in r²SCAN the crystal would distort, unless zero-point motion or heat holds it. The ions' response holds only at a minimum. Moving the atoms along the vibration at 34i cm⁻¹ would lower the space group to Cc or C2, or further, depending on how its components are combined. From the electrons and the real vibrations alone, the static permittivity would be 9.92 in the plane of a and b and 60.8 along c, with a mean of 26.9. That leaves out a polar vibration that came out imaginary or at zero, so a real crystal's value may be far higher for a field along that vibration's dipole.", "The lowest optical vibration's kinetic energy is 54% F and 43% Ag, and the highest one's 98% F.", "The structure's symmetry forbids piezoelectricity.", "The remaining notes are on the crystal's structure and ground state.", "The crystal's relaxation moved far from the starting structure."], "on_the_method": {"known_error": "In our tests against measurements, in r²SCAN, electronic permittivities under 5, in transition metals' compounds, were typically 10% off (4 crystals)."}}, "run_times": {"this_property": ["r²SCAN DFPT Γ-point phonons, permittivity and Born charges with their ground state (20 atoms, 54 k-points, further k-points of its own for the field's response): 2.0 min on 16 vCPUs (Intel Xeon)."]}}